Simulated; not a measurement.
{"formula": "Y8As3S4", "space_group": "C2/m", "property": "orbital make-up of the electronic states", "method": {"name": "r²SCAN, with Löwdin's projections of the states", "program": "our DFT code", "known_error": "In our tests on 61 crystals, our DFT code and VASP agreed within 0.05 eV on a centre and 1 point on a share nine times in ten, but another choice of orbitals often changes a share by 10 to 60% of itself, and typically moves a centre by 0.1 eV, or by 0.3 for an early metal's d and 0.7 for a metal's p."}, "notes": ["Our DFT code projects the states on free atoms' orbitals, made orthogonal by Löwdin's method, and our own script averages over energy, so counts and shares are approximate.", "A shell's centre is the mean energy of the middle 80% of its filled states, over all its element's atoms, and its marks are the means around their 10% and 90% points. Its count includes its share of the bonds, so a formally empty shell has one too.", "Energies are from the Fermi level, and states are counted down to −17 eV. A shell may have gaps between its marks, so its centre is a mean and needn't be a level. Weight in a distant band can pull a mark far out, and the centre too.", "Densities of states are of both spins, and are converged to about 5%, except beside narrow peaks and in dips. Those at the Fermi level are averaged over about 0.1 eV, so beside a steep edge they take in its tail.", "The rest of the states lies in shells that aren't named, such as most elements' outer s, or in no orbital, as between the atoms. Most metals' empty p shells aren't projected on, so their neighbours' counts and shares take in part of that weight.", "The d shell of Y is wide enough to take in part of the neighbours' states, so its weight in the filled states and at the Fermi level can be too high."], "structure": {"cell": {"a": 11.243, "b": 11.268, "c": 7.951, "beta": 134.8}, "sites": [["Y", "4g", 0, 0.2504, 0], ["Y", "4h", 0, 0.2534, 0.5], ["Y", "4i", 0.2522, 0, 0.5025], ["Y", "4i", 0.2559, 0, 0.0091], ["As", "2a", 0, 0, 0], ["As", "4f", 0.25, 0.25, 0.5], ["S", "2b", 0, 0.5, 0], ["S", "2d", 0, 0.5, 0.5], ["S", "4e", 0.25, 0.25, 0]], "relaxed_in": "r²SCAN", "starting_structure": "a calculated one from the Alexandria database"}, "values": {"filled_shells": {"Y 4d": {"electrons_per_atom": 2.1, "centre_eV": null, "lower_mark_eV": null, "upper_mark_eV": -0.3}, "As 4s": {"electrons_per_atom": 1.5, "centre_eV": -11.42, "lower_mark_eV": -11.7, "upper_mark_eV": -10.8}, "As 4p": {"electrons_per_atom": 3.9, "centre_eV": -3.29, "lower_mark_eV": -4.5, "upper_mark_eV": -2.4}, "S 3p": {"electrons_per_atom": 4.7, "centre_eV": -5.26, "lower_mark_eV": -6.1, "upper_mark_eV": -4.2}}, "states_at_the_fermi_level_per_eV_per_atom": 0.36, "mean_states_per_eV_per_atom_in_ranges_from_the_fermi_level": {"−1.5 to 0 eV": 0.31, "−0.3 to 0 eV": 0.42, "0 to 0.3 eV": 0.27, "0 to 1.5 eV": 0.51}, "shares_at_the_fermi_level_percent": {"Y 4d": 84, "As 4p": 5, "S 3p": 4, "the rest": 7}, "states_at_the_fermi_level_per_eV_per_atom_of_its_element": {"Y 4d": 0.58, "As 4s": 0.003, "As 4p": 0.086, "S 3p": 0.051}}, "ground_state": {"method": "r²SCAN", "program": "our DFT code", "energy_above_hull_meV_per_atom": 21, "magnetic_order": "none"}, "notes_on_the_results": {"notes": ["Part of Y 4d lies far down, among the s bands, which pull its lower mark down to −9.7 eV, and can pull its centre too, which comes out at −3.32 eV, so neither is given as a value.", "Within 1.5 eV of the Fermi level the density of states, per eV and atom and averaged over about 0.1 eV, is highest (0.72) at the upper end of that range. Within 1.5 eV of the Fermi level it is lowest (0.013) at the lower end of that range."]}, "run_times": {"this_property": ["Our DFT code, r²SCAN single point with density of states (15 atoms, 252 k-points, 1,200-point k-mesh for the density of states): 72 s on 16 vCPUs (AMD EPYC)."]}}